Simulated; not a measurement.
{"formula": "YRh2Ge", "space_group": "I4/mmm", "property": "Bader charges", "method": {"name": "r²SCAN, with Bader's analysis of the density", "program": "our DFT code", "known_error": "In our tests on over 100 crystals, our DFT code's and VASP's mean charges of an element differed by 0.01 e in the median, and by about 0.3 e at most, in perchlorates, where our DFT code's match a calculation with all the electrons."}, "notes": ["A Bader charge is not an oxidation state: in a salt it's usually smaller, and in an alloy it also counts how the atoms share the space.", "Our own script averages the atoms' charges, and gives any maximum of the density on a bond between two like atoms of a non-metal or metalloid to those atoms.", "Electrons between the atoms, as in an electride, count as an atom's unless the density has a maximum there."], "caution": "The crystal's structure or ground state is in some doubt; see the notes after the results.", "structure": {"cell": {"a": 4.323, "c": 7.075}, "sites": [["Y", "2a", 0, 0, 0], ["Rh", "4d", 0, 0.5, 0.25], ["Ge", "2b", 0, 0, 0.5]], "relaxed_in": "r²SCAN", "starting_structure": "a guess, made by putting other elements into a known structure and scaling its cell"}, "values": {"mean_charges_e": {"Y": 1.61, "Rh": -0.76, "Ge": -0.09}, "mean_basin_volumes_Å3": {"Y": 12.7, "Rh": 18.6, "Ge": 16.4}}, "ground_state": {"method": "r²SCAN", "program": "our DFT code", "energy_above_hull_meV_per_atom": 197, "magnetic_order": "none", "kind_of_order_is_decided_in_this_method": false}, "notes_on_the_results": {"notes": ["The remaining notes are on the crystal's structure and ground state.", "The crystal's relaxation began in space group Fm-3m with 4 atoms in the primitive cell, and didn't keep that symmetry.", "The crystal lies 197 meV per atom above another structure of this formula, one from the Materials Project in space group P6_3/mmc.", "A rougher run with a net moment of 1 μB held in the primitive cell lay 6.3 meV per atom lower, so a state with moments probably lies lower."]}, "run_times": {"this_property": ["Our DFT code, r²SCAN single point with Bader charges (8 atoms, 1,728 k-points): 33 s on 4 vCPUs (AMD EPYC)."]}}